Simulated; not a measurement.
{"property": "formation energy and charge levels of a defect in a 2D semiconductor or insulator", "host": "monolayer MoTe₂ (2H)", "formula": "MoTe2", "defect": "H on a site of Te beside a vacancy on a site of Te in the same plane of atoms", "symbol": "H_Te–v_Te", "series": ["Atoms on a site of Te, beside a vacancy on a site of Te in the same plane of atoms, in monolayer MoTe₂, with what is put in changing", "Monolayers with H on the site of an anion beside a vacancy on the site of an anion in the same plane of atoms, with the host changing"], "method": "Plane-wave PAW DFT in our DFT code, on a free-standing monolayer that repeats only in its plane, with no symmetry and no vibrations. r²SCAN+rVV10 made 139 rough relaxations in a cell of 36 sites at one k-point, from different sites, remade bonds, random moves and net spins, and from the lowest neutral shapes among 120 relaxations in a learned potential. The search had no starts from the learned potential PET-MAD. In 3,051 other cases its starts gave a neutral form over 0.1 eV (4% of a typical gap) below the other first starts' in 1.0%, and such a form of another defect in 2.4%. That test covered only neutral states. r²SCAN+rVV10 relaxed the lowest few at each charge in the main cell of 108 sites at Γ, and HSE06, which has no dispersion here, relaxed the lowest few of those, and each charge's shape at the next. r²SCAN+rVV10 also tried HSE06's lowest. rev-vdW-DF2 relaxed only r²SCAN+rVV10's lowest, or failing that HSE06's. Each of these three functionals has its own lattice, which is held. Forces were brought under 0.025 eV/Å. The charges from −2 to +2 were tried. The screened hybrid is a single point on HSE06's structure. It is r²SCAN with a share of exact exchange that follows the sheet's calculated screening, from 5% at short range to 100% at long range. Spin–orbit coupling is only in the values that name it, which are single points with any moment along the normal. Each listed charge's lowest state in the main cell was tested by our DFT code's search for lower electronic states. A charged cell is corrected to a lone defect by our own form of the dielectric-slab correction (after Komsa and others, Phys. Rev. X 4, 031044), with r²SCAN+rVV10's static polarisabilities and the far atoms' potentials.", "lab_check_and_known_error": "This kind missed its lab check for levels, sites and ionisation energies, and passed it for the type of doping. The levels were measured by tunnelling in Mo and W dichalcogenides on substrates, while these sheets are free, and are themselves uncertain by 0.1 to 0.35 eV. With spin–orbit shifts added, HSE06's one-electron levels missed 21 measured depths by 0.30 eV on average (14% of the gap, against a mark of 10%), mostly by being shallower, and ordered 87% of clearly different pairs rightly. Its charge transition levels missed 12 by 0.29 eV (15%), the screened hybrid's by 0.27 (14%), and both ordered only 55% rightly. HSE06 had the measured type of doping in 24 of 26 cases, and the site, shape or spin in 10 of 14, some of them measured on thicker crystals, and two hosts' ionisation energies missed by 3% on average. Before doubtful measurements were set aside those were 25 of 29, 10 of 15 and, for three hosts, 6%. No formation energy was checked against a measurement. In r²SCAN+rVV10, and mostly in Mo and W dichalcogenides, a cell about twice as large moved formation energies and levels by 0.02 eV on average (under 1% of the mean energy or gap), though a shallow carrier's can move by 0.2. In that functional VASP repeated 49 formation energies to 0.02 eV on average (0.7% of their mean size), and 99 levels to under 0.01 eV (0.3% of the gap). In 59 cases from across this kind, a search with three times the starts found an HSE06 state that was over 0.1 eV lower (4% of a typical gap) at 10 of 195 charges, by up to 0.85 eV, though at none in a Mo or W dichalcogenide.", "definitions": "A defect counts as named while its guests stay near their sites and no other atom leaves its own by most of a bond. Other defects of the same atoms, such as swaps, weren't searched in full. Charge transition levels are thermodynamic, between the lowest shapes and spins found at each charge, and include the weakly screened energy of charging a sheet in vacuum. Of the band gaps, only the screened hybrid's and G₀W₀'s have that energy too, so a level just beyond another method's edge (a negative depth) can be inside a free sheet's gap. The screened hybrid's depths can be a few tenths of an eV too large, as its gap is mostly wider than G₀W₀'s and lacks spin–orbit coupling. A substrate or a dielectric would narrow the gap, and make donors and acceptors shallower. A carrier spreads over the cell if its mean weight on the outer half of the atoms is over 60% of that on all. A charge that is only such a carrier isn't counted, and a method that doesn't hold a charge has no value for its levels. A defect that is positive at mid-gap acts as a donor, and one that is negative as an acceptor, while a neutral one may still be a deep trap. There two charges are given where a level lies within 0.1 eV, and a neutral defect's spread carrier counts as given up. The screening length is 2π times the in-plane polarisability. One-electron levels are Kohn–Sham eigenvalues above that method's valence band, aligned by the far atoms with no charge correction. They're among the ten bands on either side of the last filled one, less those that spread over the cell. Without spin or spin–orbit coupling each holds two electrons. HSE06's solid reservoirs have r²SCAN+rVV10's cells, which are scaled to its own minimum unless they hold layers, chains or molecules. In a limit that is rich in one of the host's elements, the monolayer sets the other's, and no further compound is considered. A method in which the monolayer is unstable against its elements has no such limits. Heights count from the bent sheet, and nearest atoms are in Å from the defect's middle, with z along the normal. Moments are Hirshfeld's. A small v is a vacancy.", "notes": ["H_Te–v_Te(+1) has another spin within 0.05 eV in HSE06, so its spin is undecided.", "H_Te–v_Te(0) is counted, in r²SCAN+rVV10 and the runs that start from it, with another shape. There: One H lies 0.93 Å inwards and 0.46 Å sideways from a site of Te, with 2 Mo at 1.90 Å. From it, that site's other neighbours are 1 Mo at 2.70 Å. A site of Te is empty, and around it Mo–Mo is 2.98, 3.17 and 3.34 Å, against 3.54 Å in the perfect sheet. The two sites are 3.54 Å apart, in one plane of atoms. Of the host's atoms, these have drawn together: Mo–Mo from 3.54 to 2.98 Å and Mo–Mo from 3.54 to 3.17 Å (×2). The sheet bends by 0.2 Å across the cell.", "H_Te–v_Te(0) has another spin within 0.05 eV in HSE06, so its spin is undecided.", "H_Te–v_Te(0) has opposed moments in HSE06, which favours them, so it may be a broken-symmetry stand-in for the true spin state. Its largest moment is 1.0 μB there, and 0.6 in r²SCAN+rVV10.", "H_Te–v_Te(-1) is counted, in r²SCAN+rVV10 and the runs that start from it, with a net spin of 0 μB and another shape. There: One H lies 0.97 Å inwards and 0.58 Å sideways from a site of Te, with 2 Mo at 1.87 and 1.90 Å. From it, that site's other neighbours are 1 Mo at 2.63 Å. A site of Te is empty, and around it Mo–Mo is 2.86, 3.03 and 3.52 Å, against 3.54 Å in the perfect sheet. The two sites are 3.54 Å apart, in one plane of atoms. Of the host's atoms, these have drawn together: Mo–Mo from 3.54 to 2.86 Å, Mo–Mo from 3.54 to 2.94 Å, Mo–Mo from 3.54 to 3.03 Å, Mo–Mo from 3.54 to 3.11 Å and Mo–Te from 4.46 to 3.16 Å. The sheet bends by 0.2 Å across the cell.", "H_Te–v_Te(-1) has opposed moments in HSE06, which favours them, so it may be a broken-symmetry stand-in for the true spin state. Its largest moment is 1.4 μB there, and 0.0 in r²SCAN+rVV10.", "H_Te–v_Te(-2) has opposed moments in HSE06, which favours them, so it may be a broken-symmetry stand-in for the true spin state. Its largest moment is 1.2 μB there, and 1.0 in r²SCAN+rVV10.", "H_Te–v_Te(-2) ended with other moments in rev-vdW-DF2 than it started with.", "In the screened hybrid the charge -2 isn't listed as stable, since it's the lowest only at Fermi levels where the perfect sheet itself traps carriers, or within 0.05 eV of those."], "host_values": {"lattice_constants_Å": {"HSE06": [3.512], "r²SCAN+rVV10": [3.54], "rev-vdW-DF2": [3.538]}, "bonds_in_HSE06_Å": {"Mo–Te": [2.7]}, "band_gap_eV": {"HSE06": 1.57, "screened hybrid": 1.9, "r²SCAN+rVV10": 1.17, "rev-vdW-DF2": 1.11, "r²SCAN+rVV10 with spin–orbit coupling": 1.04, "G₀W₀ from r²SCAN, on HSE06's structure": 1.67}, "valence_band_from_the_vacuum_eV": {"HSE06": -5.22, "screened hybrid": -5.4, "r²SCAN+rVV10": -5.08, "rev-vdW-DF2": -5.08, "r²SCAN+rVV10 with spin–orbit coupling": -4.95}, "static_screening_length_in_r²SCAN+rVV10_Å": 67.6, "carriers_trapped_by_the_perfect_sheet": {"about": "In the same cells and methods, the sheet with no defect was searched for a pair of holes or of electrons that traps itself, from joined atoms and broken bonds, and in HSE06 for a single carrier, from a few distortions. A positive depth means that they are lower trapped than in the band, and a negative one that the state is metastable. No barrier to trapping was calculated, and none of this was checked against a measurement.", "states": [{"carriers": "an electron", "structure_in_HSE06": "No bond is made or broken. The largest moment is 0.78 μB, on Mo.", "transition": "(0/-1)", "below_the_conduction_band_eV": {"HSE06": -0.06, "screened hybrid": 0.02}}, {"carriers": "two electrons", "structure_in_HSE06": "No bond is made or broken. The largest moment is 0.80 μB, on Mo.", "transition": "(0/-2)", "below_the_conduction_band_eV": {"HSE06": -0.33, "screened hybrid": -0.24}}]}, "formation_energy_eV_per_formula_unit": {"HSE06": -1.0, "r²SCAN+rVV10": -0.66, "rev-vdW-DF2": -0.53}}, "formation_energy_when_neutral_eV": {"caution": "Some of these results are doubtful; see the notes after them.", "from H₂ gas and solid Te (P3_121)": {"HSE06": 4.35, "r²SCAN+rVV10": 4.38, "rev-vdW-DF2": 4.16}, "on the two limits": "They are lower bounds, since a guest's own compounds with the host's elements may form first, which can raise them by several eV.", "Mo-rich, with H from H₂ gas": {"HSE06": 3.35, "r²SCAN+rVV10": 3.72, "rev-vdW-DF2": 3.63}, "Te-rich, with H from H₂ gas": {"HSE06": 4.35, "r²SCAN+rVV10": 4.38, "rev-vdW-DF2": 4.16}, "notes_on_the_results": {"caution": ["At the charge 0, r²SCAN+rVV10 has another shape or spin than HSE06, and rev-vdW-DF2 starts from that."]}}, "energy_to_part_it_into_its_two_neutral_defects_eV": {"HSE06": 0.25, "r²SCAN+rVV10": 0.2, "rev-vdW-DF2": 0.2}, "charge_with_the_Fermi_level_at_mid_gap": {"HSE06": "0 or -1", "screened hybrid": "0 or -1", "r²SCAN+rVV10": "0 or -1", "rev-vdW-DF2": "0 or -1"}, "charges_stable_within_the_gap": {"HSE06": [1, 0, -1], "screened hybrid": [1, 0, -1]}, "charge_transition_levels": [{"transition": "(+2/+1)", "from_the_vacuum_eV": {"HSE06": -5.6, "screened hybrid": -5.53, "r²SCAN+rVV10": -5.56, "rev-vdW-DF2": -5.5, "r²SCAN+rVV10 with spin–orbit coupling": -5.53}, "above_the_valence_band_eV": {"HSE06": -0.39, "screened hybrid": -0.13, "r²SCAN+rVV10": -0.49, "rev-vdW-DF2": -0.42, "r²SCAN+rVV10 with spin–orbit coupling": -0.59}, "below_the_conduction_band_eV": {"HSE06": 1.95, "screened hybrid": 2.03, "r²SCAN+rVV10": 1.66, "rev-vdW-DF2": 1.52, "r²SCAN+rVV10 with spin–orbit coupling": 1.63}}, {"transition": "(+1/0)", "caution": "Some of these results are doubtful; see the notes after them.", "from_the_vacuum_eV": {"HSE06": -4.97, "screened hybrid": -4.91, "r²SCAN+rVV10": -5.04, "rev-vdW-DF2": -5.28, "r²SCAN+rVV10 with spin–orbit coupling": -5.02}, "above_the_valence_band_eV": {"HSE06": 0.24, "screened hybrid": 0.49, "r²SCAN+rVV10": 0.03, "rev-vdW-DF2": -0.2, "r²SCAN+rVV10 with spin–orbit coupling": -0.07}, "below_the_conduction_band_eV": {"HSE06": 1.33, "screened hybrid": 1.42, "r²SCAN+rVV10": 1.14, "rev-vdW-DF2": 1.31, "r²SCAN+rVV10 with spin–orbit coupling": 1.11}, "notes_on_the_results": {"caution": ["At the charge 0, r²SCAN+rVV10 has another shape or spin than HSE06, and rev-vdW-DF2 starts from that."]}}, {"transition": "(0/-1)", "from_the_vacuum_eV": {"HSE06": -4.38, "screened hybrid": -4.41, "r²SCAN+rVV10": -4.43, "rev-vdW-DF2": -4.5, "r²SCAN+rVV10 with spin–orbit coupling": -4.41}, "above_the_valence_band_eV": {"HSE06": 0.83, "screened hybrid": 0.99, "r²SCAN+rVV10": 0.65, "rev-vdW-DF2": 0.58, "r²SCAN+rVV10 with spin–orbit coupling": 0.54}, "below_the_conduction_band_eV": {"HSE06": 0.74, "screened hybrid": 0.91, "r²SCAN+rVV10": 0.53, "rev-vdW-DF2": 0.53, "r²SCAN+rVV10 with spin–orbit coupling": 0.5}, "notes_on_the_results": {"caution": ["At the charge 0, r²SCAN+rVV10 has another shape or spin than HSE06, and rev-vdW-DF2 starts from that. At the charge -1, r²SCAN+rVV10 has another shape or spin than HSE06, and rev-vdW-DF2 starts from that."]}}, {"transition": "(-1/-2)", "from_the_vacuum_eV": {"HSE06": -3.54, "screened hybrid": -3.51, "r²SCAN+rVV10": -3.43, "rev-vdW-DF2": -3.14, "r²SCAN+rVV10 with spin–orbit coupling": -3.42}, "above_the_valence_band_eV": {"HSE06": 1.68, "screened hybrid": 1.89, "r²SCAN+rVV10": 1.65, "rev-vdW-DF2": 1.94, "r²SCAN+rVV10 with spin–orbit coupling": 1.53}, "below_the_conduction_band_eV": {"HSE06": -0.11, "screened hybrid": 0.01, "r²SCAN+rVV10": -0.47, "rev-vdW-DF2": -0.83, "r²SCAN+rVV10 with spin–orbit coupling": -0.49}, "notes_on_the_results": {"caution": ["In HSE06 and the screened hybrid the perfect sheet's own level for trapped electrons is deeper than this one or within 0.2 eV of it, so in this step the defect holds them little better, if at all. At the charge -1, r²SCAN+rVV10 has another shape or spin than HSE06, and rev-vdW-DF2 starts from that."]}}], "agreement_of_the_methods": "HSE06, r²SCAN+rVV10 and rev-vdW-DF2 agree on the sign of the formation energy from the elements, and span 0.22 eV, or 5% of the largest. HSE06, screened hybrid, r²SCAN+rVV10 and rev-vdW-DF2 agree on its charge at mid-gap, though a level lies close to there. From the vacuum, the 4 functionals' (+2/+1) levels span 0.10 eV, or 6% of HSE06's gap. From the vacuum, the 4 functionals' (+1/0) levels span 0.37 eV, or 24% of HSE06's gap. From the vacuum, the 4 functionals' (0/-1) levels span 0.12 eV, or 8% of HSE06's gap. From the vacuum, the 4 functionals' (-1/-2) levels span 0.40 eV, or 25% of HSE06's gap.", "states": [{"charge": 2, "method": "HSE06", "net_spin_μB": 1, "structure": "One Mo lies 0.07 Å from the sheet's middle plane, in a hollow, with 3 Mo at 2.59, 2.68 and 3.68 Å and 6 Te at 2.71 (×2), 2.76 (×2), 2.86 and 2.92 Å. One Te lies 1.23 Å sideways from a site of Mo, with 3 Mo at 2.53, 2.57 and 2.76 Å. From it, that site's other neighbours are 3 Te at 3.45, 3.55 and 3.67 Å. One H lies 0.98 Å inwards and 0.61 Å sideways from a site of Te, with 2 Mo at 1.89 and 2.03 Å. A site of Te is empty, and around it Mo–Mo is 2.94 Å, against 3.51 Å in the perfect sheet. A site of Te is empty, and around it Mo–Mo is 2.94 Å, against 3.51 Å in the perfect sheet. Of the host's atoms, these have drawn together: Mo–Mo from 3.51 to 2.94 Å, Mo–Mo from 3.51 to 3.09 Å, Mo–Mo from 3.51 to 3.13 Å, Mo–Mo from 3.51 to 3.14 Å and Mo–Mo from 3.51 to 3.15 Å.", "largest_moments_μB": ["Mo 0.93", "Mo 0.29", "Mo -0.13", "Mo 0.09", "Mo -0.07", "Mo -0.06"], "Bader_charges_e": ["Mo +0.66", "Te -0.37", "H -0.41"], "one_electron_levels_in_the_gap_eV": {"HSE06": ["0.69: up, empty, 69% on Mo, 29% on Te", "0.89: up, empty, 69% on Mo, 29% on Te", "1.28: up, empty, 63% on Mo, 36% on Te", "1.32: up, empty, 72% on Mo, 27% on Te", "1.41: up, empty, 60% on Mo, 40% on Te", "1.47: up, empty, 62% on Mo, 35% on Te", "1.56: up, empty, 63% on Mo, 36% on Te", "0.80: down, empty, 70% on Mo, 28% on Te", "0.91: down, empty, 68% on Mo, 27% on Te, 5% on H", "1.27: down, empty, 68% on Mo, 30% on Te", "1.33: down, empty, 69% on Mo, 30% on Te", "1.43: down, empty, 63% on Mo, 37% on Te", "1.47: down, empty, 68% on Mo, 31% on Te"], "r²SCAN+rVV10 with spin–orbit coupling": ["0.28: empty", "0.35: empty", "0.45 (×2): empty", "0.75: empty", "0.79: empty", "0.84 (×2): empty", "0.92 (×2): empty", "0.95 (×2): empty"]}, "charge_correction_eV": 2.53, "nearest_atoms": ["Mo -0.27 -1.91 -0.16", "Te -0.34 0.85 -0.03", "H 1.78 -1.85 0.69", "Mo 1.78 -3.49 -0.25", "Mo 3.20 -0.69 -0.17", "Mo 1.06 2.96 -0.04", "Mo -1.88 2.91 -0.01", "Mo -2.42 -3.50 -0.04", "Te -2.32 -1.46 -1.86", "Te 1.53 -1.50 -2.13", "Te -2.20 -1.44 1.76", "Te -0.26 -4.17 1.59", "Te -0.38 -4.32 -1.79", "Te 3.23 -4.42 1.75", "Te 2.85 1.48 1.55", "Te 4.83 -1.47 1.77", "Te 2.91 1.63 -1.70", "Te -3.76 1.69 1.69", "Te -3.77 1.70 -1.69", "Te 1.32 4.69 1.88", "Te -2.10 4.71 1.87", "Te -2.10 4.72 -1.88", "Te 1.33 4.75 -1.91", "Mo 4.91 -3.44 -0.13", "Mo -4.01 -0.43 0.00", "Te 3.32 -4.58 -2.05", "Te 4.97 -1.42 -1.97"]}, {"charge": 1, "method": "HSE06", "net_spin_μB": 2, "structure": "One Mo lies 0.07 Å from the sheet's middle plane, in a hollow, with 2 Mo at 2.59 and 2.67 Å and 6 Te at 2.69, 2.71, 2.75 (×2), 2.87 and 2.92 Å. One Te lies 1.25 Å sideways from a site of Mo, with 3 Mo at 2.54, 2.57 and 2.76 Å. From it, that site's other neighbours are 3 Te at 3.46, 3.56 and 3.67 Å. One H lies 0.98 Å inwards and 0.61 Å sideways from a site of Te, with 2 Mo at 1.89 and 2.02 Å. A site of Te is empty, and around it Mo–Mo is 2.88 Å, against 3.51 Å in the perfect sheet. A site of Te is empty, and around it Mo–Mo is 2.88 Å, against 3.51 Å in the perfect sheet. Of the host's atoms, these have drawn together: Mo–Mo from 3.51 to 2.88 Å, Mo–Mo from 3.51 to 3.10 Å, Mo–Mo from 3.51 to 3.11 Å and Mo–Mo from 3.51 to 3.14 Å (×2).", "largest_moments_μB": ["Mo 0.94", "Mo 0.91", "Mo 0.26", "Mo -0.11", "Mo -0.07", "Mo 0.07", "Mo -0.06"], "Bader_charges_e": ["Mo +0.66", "Te -0.35", "H -0.41"], "one_electron_levels_in_the_gap_eV": {"HSE06": ["0.04: up, filled, 73% on Mo, 27% on Te", "0.84: up, empty, 66% on Mo, 31% on Te", "1.23: up, empty, 61% on Mo, 35% on Te", "1.34: up, empty, 74% on Mo, 25% on Te", "1.47 (×2): up, empty, 60% on Mo, 39% on Te", "0.93: down, empty, 64% on Mo, 31% on Te, 5% on H", "1.20: down, empty, 69% on Mo, 28% on Te", "1.30: down, empty, 67% on Mo, 30% on Te", "1.50: down, empty, 61% on Mo, 38% on Te", "1.54: down, empty, 59% on Mo, 39% on Te"], "r²SCAN+rVV10 with spin–orbit coupling": ["0.05: filled", "0.44: empty", "0.49: empty", "0.72: empty", "0.78 (×2): empty", "0.86: empty", "0.95 (×2): empty", "0.99 (×2): empty", "1.02: empty"]}, "charge_correction_eV": 0.64, "nearest_atoms": ["Mo -0.28 -1.90 -0.15", "Te -0.35 0.85 -0.03", "H 1.80 -1.83 0.70", "Mo 1.77 -3.47 -0.24", "Mo 3.20 -0.68 -0.18", "Mo 1.06 2.97 -0.04", "Mo -1.81 2.96 -0.01", "Mo -2.41 -3.51 -0.04", "Te -2.33 -1.48 -1.85", "Te 1.53 -1.49 -2.13", "Te -2.21 -1.45 1.75", "Te -0.26 -4.18 1.59", "Te -0.38 -4.33 -1.78", "Te 3.23 -4.43 1.75", "Te 4.83 -1.47 1.76", "Te 2.86 1.48 1.55", "Te 2.91 1.63 -1.70", "Te -3.69 1.67 1.65", "Te -3.70 1.68 -1.66", "Te 1.33 4.70 1.88", "Te -2.08 4.74 1.88", "Te -2.08 4.74 -1.88", "Te 1.33 4.75 -1.91", "Mo 4.91 -3.44 -0.13", "Mo -4.06 -0.49 0.00", "Te 3.31 -4.58 -2.04", "Te 4.97 -1.42 -1.97"], "next_states_found": [{"higher_by_eV": {"HSE06": 0.01}, "net_spin_μB": 0, "structure": "One Mo lies 0.07 Å from the sheet's middle plane, in a hollow, with 2 Mo at 2.59 and 2.67 Å and 6 Te at 2.69, 2.71, 2.75 (×2), 2.87 and 2.92 Å. One Te lies 1.24 Å sideways from a site of Mo, with 3 Mo at 2.54, 2.57 and 2.76 Å. From it, that site's other neighbours are 3 Te at 3.46, 3.56 and 3.66 Å. One H lies 0.98 Å inwards and 0.61 Å sideways from a site of Te, with 2 Mo at 1.88 and 2.02 Å. A site of Te is empty, and around it Mo–Mo is 2.88 Å, against 3.51 Å in the perfect sheet. A site of Te is empty, and around it Mo–Mo is 2.88 Å, against 3.51 Å in the perfect sheet. Of the host's atoms, these have drawn together: Mo–Mo from 3.51 to 2.88 Å, Mo–Mo from 3.51 to 3.10 Å, Mo–Mo from 3.51 to 3.11 Å and Mo–Mo from 3.51 to 3.14 Å (×2). Its moments are opposed (a broken-symmetry state), so this isn't a true gap between multiplets."}, {"higher_by_eV": {"HSE06": 0.34}, "net_spin_μB": 0, "structure": "One Mo lies 0.11 Å from the sheet's middle plane, with 1 H at 2.10 Å, 3 Mo at 2.60, 2.73 and 3.60 Å and 6 Te at 2.69 (×2), 2.70, 2.77, 2.90 and 2.92 Å. One Te lies 1.22 Å sideways from a site of Mo, with 3 Mo at 2.53, 2.58 and 2.69 Å. From it, that site's other neighbours are 3 Te at 3.43, 3.58 and 3.64 Å. One H lies 1.01 Å inwards and 0.50 Å sideways from a site of Te, with 3 Mo at 1.90, 2.01 and 2.10 Å. A site of Te is empty, and around it Mo–Mo is 2.89 Å, against 3.51 Å in the perfect sheet. A site of Te is empty, and around it Mo–Mo is 2.89 Å, against 3.51 Å in the perfect sheet. Of the host's atoms, these have drawn together: Mo–Mo from 3.51 to 2.89 Å, Mo–Mo from 3.51 to 3.01 Å, Mo–Mo from 3.51 to 3.08 Å, Mo–Mo from 3.51 to 3.12 Å and Mo–Mo from 3.51 to 3.16 Å."}]}, {"charge": 0, "method": "HSE06", "net_spin_μB": 1, "structure": "One Mo lies in the sheet's middle plane, with 1 H at 2.13 Å, 3 Mo at 2.60, 2.75 and 3.60 Å and 6 Te at 2.69, 2.71 (×2), 2.75, 2.89 and 3.07 Å. One Te lies 0.06 Å along the normal and 1.27 Å sideways from a site of Mo, with 3 Mo at 2.54, 2.56 and 2.69 Å. From it, that site's other neighbours are 3 Te at 3.49, 3.53 and 3.69 Å. One H lies 0.98 Å inwards and 0.57 Å sideways from a site of Te, with 3 Mo at 1.89, 2.04 and 2.13 Å. A site of Te is empty, and around it Mo–Mo is 2.86 Å, against 3.51 Å in the perfect sheet. A site of Te is empty, and around it Mo–Mo is 2.86 Å, against 3.51 Å in the perfect sheet. Of the host's atoms, these have drawn together: Mo–Mo from 3.51 to 2.86 Å, Mo–Mo from 3.51 to 3.10 Å, Mo–Mo from 3.51 to 3.11 Å and Mo–Mo from 3.51 to 3.14 Å.", "largest_moments_μB": ["Mo 0.97", "Mo 0.90", "Mo -0.72", "Mo -0.12", "Mo 0.11", "Mo 0.08", "Mo -0.07"], "Bader_charges_e": ["Mo +0.67", "Te -0.32", "H -0.41"], "one_electron_levels_in_the_gap_eV": {"HSE06": ["0.08: up, filled, 70% on Mo, 29% on Te", "1.20: up, empty, 57% on Mo, 40% on Te", "1.41: up, empty, 63% on Mo, 32% on Te", "1.46: up, empty, 74% on Mo, 25% on Te", "1.51: up, empty, 60% on Mo, 40% on Te", "0.09: down, filled, 64% on Mo, 33% on Te", "1.30: down, empty, 71% on Mo, 27% on Te", "1.40: down, empty, 61% on Mo, 36% on Te", "1.53: down, empty, 63% on Mo, 37% on Te"], "r²SCAN+rVV10 with spin–orbit coupling": ["0.13: filled", "0.67: empty", "0.72: empty", "0.80 (×2): empty"]}, "nearest_atoms": ["Mo -0.23 -1.83 -0.06", "Te -0.35 0.85 0.01", "H 1.75 -1.85 0.70", "Mo 1.76 -3.49 -0.24", "Mo 3.18 -0.70 -0.18", "Mo 1.05 2.96 -0.03", "Mo -1.81 2.96 0.01", "Te -2.28 -1.49 -1.80", "Te 1.51 -1.52 -2.13", "Mo -2.39 -3.53 -0.04", "Te -2.24 -1.48 1.78", "Te -0.25 -4.19 1.60", "Te -0.39 -4.37 -1.77", "Te 3.23 -4.46 1.73", "Te 2.84 1.46 1.56", "Te 4.82 -1.50 1.75", "Te 2.89 1.61 -1.70", "Te -3.69 1.66 1.66", "Te -3.69 1.66 -1.64", "Te 1.33 4.70 1.89", "Te -2.08 4.73 -1.87", "Te -2.08 4.73 1.89", "Te 1.32 4.75 -1.90", "Mo 4.92 -3.48 -0.14", "Mo -4.08 -0.50 0.01", "Te 3.30 -4.60 -2.04"], "next_states_found": [{"higher_by_eV": {"HSE06": 0.01}, "net_spin_μB": 3, "structure": "One Mo lies 0.08 Å from the sheet's middle plane, with 1 H at 2.11 Å, 3 Mo at 2.59, 2.77 and 3.56 Å and 6 Te at 2.69, 2.72 (×2), 2.75, 2.88 and 3.14 Å. One Te lies 0.09 Å along the normal and 1.28 Å sideways from a site of Mo, with 3 Mo at 2.53, 2.56 and 2.69 Å. From it, that site's other neighbours are 3 Te at 3.50 (×2) and 3.72 Å. One H lies 0.97 Å inwards and 0.62 Å sideways from a site of Te, with 3 Mo at 1.89, 2.04 and 2.11 Å. A site of Te is empty, and around it Mo–Mo is 2.87 Å, against 3.51 Å in the perfect sheet. A site of Te is empty, and around it Mo–Mo is 2.87 Å, against 3.51 Å in the perfect sheet. Of the host's atoms, these have drawn together: Mo–Mo from 3.51 to 2.87 Å and Mo–Mo from 3.51 to 3.10 Å (×2)."}, {"higher_by_eV": {"HSE06": 0.07}, "net_spin_μB": 3, "structure": "One Mo lies 0.11 Å along the normal and 1.24 Å sideways from a site of Mo, with 1 H at 2.12 Å, 3 Mo at 2.63, 2.81 and 3.56 Å and 6 Te at 2.71 (×2), 2.74, 2.78, 2.92 and 3.23 Å. One Te lies 0.10 Å from the sheet's middle plane, in a hollow, with 3 Mo at 2.59, 2.62 and 2.78 Å. One H lies 0.97 Å inwards and 0.52 Å sideways from a site of Te, with 3 Mo at 1.91, 2.03 and 2.12 Å. A site of Te is empty, and around it Mo–Mo is 4.08 Å, against 3.51 Å in the perfect sheet. A site of Te is empty, and around it Mo–Mo is 4.08 Å, against 3.51 Å in the perfect sheet. Its moments are opposed (a broken-symmetry state), so this isn't a true gap between multiplets."}]}, {"charge": -1, "method": "HSE06", "net_spin_μB": 2, "structure": "One Mo lies 0.11 Å along the normal and 1.25 Å sideways from a site of Mo, with 1 H at 2.10 Å, 3 Mo at 2.62, 2.82 and 3.55 Å and 6 Te at 2.70, 2.73 (×2), 2.78, 2.92 and 3.23 Å. One Te lies 0.11 Å from the sheet's middle plane, in a hollow, with 3 Mo at 2.60 (×2) and 2.78 Å. One H lies 0.97 Å inwards and 0.53 Å sideways from a site of Te, with 3 Mo at 1.91, 2.04 and 2.10 Å. A site of Te is empty, and around it Mo–Mo is 4.09 Å, against 3.51 Å in the perfect sheet. A site of Te is empty, and around it Mo–Mo is 4.09 Å, against 3.51 Å in the perfect sheet.", "largest_moments_μB": ["Mo 1.39", "Mo 1.17", "Mo 0.92", "Mo -0.71", "Mo -0.51", "Mo -0.32", "Mo -0.13"], "Bader_charges_e": ["Mo +0.70", "Te -0.41", "H -0.42"], "one_electron_levels_in_the_gap_eV": {"HSE06": ["0.18: up, filled, 67% on Mo, 33% on Te", "1.32: up, empty, 72% on Mo, 26% on Te", "1.44: up, empty, 66% on Mo, 33% on Te", "1.54: up, empty, 58% on Mo, 41% on Te", "0.12: down, filled, 70% on Mo, 29% on Te", "0.23: down, filled, 69% on Mo, 31% on Te", "1.28: down, empty, 67% on Mo, 26% on Te, 7% on H", "1.49: down, empty, 73% on Mo, 26% on Te"], "r²SCAN+rVV10 with spin–orbit coupling": ["0.10 (×2): filled", "0.92 (×2): empty"]}, "charge_correction_eV": 0.63, "nearest_atoms": ["Mo -0.21 -1.74 0.05", "Te -0.37 1.03 0.08", "H 1.78 -1.84 0.73", "Mo 1.72 -3.50 -0.22", "Mo 3.16 -0.65 -0.19", "Mo 1.64 2.67 -0.04", "Mo -2.44 2.61 0.03", "Te -2.22 -1.44 -1.72", "Te 1.47 -1.52 -2.09", "Te -2.26 -1.47 1.82", "Mo -2.38 -3.52 -0.02", "Te -0.27 -4.21 1.62", "Te 3.20 -4.53 1.73", "Te 4.84 -1.60 1.68", "Te -0.41 -4.41 -1.75", "Te 3.08 1.29 1.75", "Te 1.36 4.51 1.86", "Te -2.17 4.51 -1.83", "Te -2.16 4.53 1.86", "Te 1.36 4.57 -1.88", "Te 3.15 1.46 -1.91", "Te -4.00 1.51 -1.84", "Te -4.01 1.51 1.90", "Mo -4.06 -0.43 0.03", "Mo 4.91 -3.61 -0.13", "Te 4.97 -1.56 -1.91"], "next_states_found": [{"higher_by_eV": {"HSE06": 0.12}, "net_spin_μB": 0, "structure": "One H lies 0.97 Å inwards and 0.56 Å sideways from a site of Te, with 2 Mo at 1.87 and 1.89 Å. From it, that site's other neighbours are 1 Mo at 2.59 Å. A site of Te is empty, and around it Mo–Mo is 2.84, 3.03 and 3.50 Å, against 3.51 Å in the perfect sheet. The two sites are 3.51 Å apart, in one plane of atoms. Of the host's atoms, these have drawn together: Mo–Mo from 3.51 to 2.84 Å, Mo–Mo from 3.51 to 2.91 Å, Mo–Mo from 3.51 to 3.03 Å, Mo–Mo from 3.51 to 3.10 Å and Mo–Te from 4.43 to 3.16 Å. The sheet bends by 0.2 Å across the cell."}, {"higher_by_eV": {"HSE06": 0.38}, "net_spin_μB": 2, "structure": "One Mo lies 0.07 Å along the normal and 1.37 Å sideways from a site of Mo, with 1 H at 2.09 Å, 6 Te at 2.59, 2.71 (×2), 2.75, 2.92 and 3.17 Å and 3 Mo at 2.60, 2.82 and 3.53 Å. One Te lies 0.16 Å along the normal and 1.23 Å sideways from a site of Mo, with 3 Mo at 2.55 and 2.59 (×2) Å. One H lies 0.98 Å inwards and 0.57 Å sideways from a site of Te, with 3 Mo at 1.90, 2.03 and 2.09 Å. A site of Te is empty, and around it Mo–Mo is 2.79 Å, against 3.51 Å in the perfect sheet. A site of Te is empty, and around it Mo–Mo is 2.79 Å, against 3.51 Å in the perfect sheet. Of the host's atoms, these have drawn together: Mo–Mo from 3.51 to 2.79 Å and Mo–Mo from 3.51 to 3.10 Å (×2)."}]}, {"charge": -2, "method": "HSE06", "net_spin_μB": 1, "structure": "One Mo lies 0.11 Å along the normal and 1.23 Å sideways from a site of Mo, with 1 H at 2.08 Å, 3 Mo at 2.63, 2.84 and 3.53 Å and 6 Te at 2.71 (×2), 2.74, 2.77, 2.93 and 3.26 Å. One Te lies 0.08 Å from the sheet's middle plane, in a hollow, with 3 Mo at 2.60 (×2) and 2.77 Å. One H lies 1.02 Å inwards and 0.53 Å sideways from a site of Te, with 3 Mo at 1.91 and 2.08 (×2) Å. A site of Te is empty, and around it Mo–Mo is 4.12 Å, against 3.51 Å in the perfect sheet. A site of Te is empty, and around it Mo–Mo is 4.12 Å, against 3.51 Å in the perfect sheet.", "largest_moments_μB": ["Mo 1.23", "Mo 1.22", "Mo -1.21", "Mo 0.99", "Mo -0.52", "Mo -0.36", "Mo -0.32"], "Bader_charges_e": ["Mo +0.71", "Te -0.40", "H -0.42"], "one_electron_levels_in_the_gap_eV": {"HSE06": ["0.03: up, filled, 66% on Mo, 33% on Te", "0.17: up, filled, 67% on Mo, 33% on Te", "0.26: up, filled, 64% on Mo, 35% on Te", "1.43: up, empty, 72% on Mo, 27% on Te", "1.49: up, empty, 68% on Mo, 32% on Te", "0.13: down, filled, 71% on Mo, 28% on Te", "0.22: down, filled, 70% on Mo, 30% on Te", "0.59: down, filled, 66% on Mo, 30% on Te, 5% on H", "1.57: down, empty, 73% on Mo, 26% on Te"], "r²SCAN+rVV10 with spin–orbit coupling": ["0.03: filled", "0.12 (×2): filled", "0.19: filled", "0.22: filled", "0.56: filled", "0.97: empty", "1.02: empty"]}, "charge_correction_eV": 2.55, "nearest_atoms": ["Mo -0.20 -1.72 0.04", "Te -0.36 1.04 0.04", "H 1.78 -1.84 0.66", "Mo 1.70 -3.51 -0.26", "Mo 3.10 -0.49 -0.20", "Mo 1.67 2.66 -0.06", "Mo -2.45 2.61 0.02", "Te -2.23 -1.46 -1.72", "Te 1.46 -1.51 -2.09", "Te -2.26 -1.47 1.83", "Mo -2.39 -3.53 -0.01", "Te -0.27 -4.21 1.60", "Te 4.81 -1.59 1.60", "Te 3.18 -4.54 1.71", "Te -0.42 -4.42 -1.77", "Te 3.06 1.33 1.81", "Te 1.35 4.49 1.85", "Te -2.18 4.50 -1.84", "Te -2.17 4.52 1.86", "Te 1.36 4.56 -1.89", "Te 3.17 1.51 -1.97", "Te -4.01 1.49 -1.84", "Te -4.01 1.50 1.89", "Mo -4.06 -0.44 0.03", "Mo 4.92 -3.69 -0.14", "Te 4.94 -1.57 -1.87"], "next_states_found": [{"higher_by_eV": {"HSE06": 0.13}, "net_spin_μB": 3, "structure": "One Mo lies 0.12 Å along the normal and 1.18 Å sideways from a site of Mo, with 1 H at 2.10 Å, 3 Mo at 2.62, 2.84 and 3.54 Å and 6 Te at 2.70, 2.72 (×2), 2.80, 2.95 and 3.26 Å. One Te lies 1.69 Å inwards and 0.40 Å sideways from a site of Te, with 3 Mo at 2.61, 2.63 and 2.80 Å. One H lies 0.98 Å inwards and 0.50 Å sideways from a site of Te, with 3 Mo at 1.92, 2.04 and 2.10 Å. A site of Te is empty, and around it Mo–Mo is 4.41 Å, against 3.51 Å in the perfect sheet. Of the host's atoms, these have drawn together: Mo–Mo from 3.51 to 3.11 Å. Its moments are opposed (a broken-symmetry state), so this isn't a true gap between multiplets."}, {"higher_by_eV": {"HSE06": 0.23}, "net_spin_μB": 1, "structure": "One H lies 1.08 Å inwards and 0.46 Å sideways from a site of Te, with 2 Mo at 1.90 and 1.93 Å. From it, that site's other neighbours are 1 Mo at 2.41 Å. A site of Te is empty, and around it Mo–Mo is 2.91, 3.08 and 3.55 Å, against 3.51 Å in the perfect sheet. The two sites are 3.51 Å apart, in one plane of atoms. Of the host's atoms, these have drawn together: Mo–Mo from 3.51 to 2.91 Å, Mo–Mo from 3.51 to 2.94 Å, Mo–Mo from 3.51 to 3.08 Å and Mo–Te from 4.43 to 3.21 Å. The sheet bends by 0.2 Å across the cell. Its moments are opposed (a broken-symmetry state), so this isn't a true gap between multiplets."}]}], "lowest_neutral_shapes_of_the_search": [{"method": "r²SCAN+rVV10, roughly, in the small cell", "above_the_lowest_eV": 0.0, "net_spin_μB": 1, "structure": "One Mo lies in the sheet's middle plane, in a hollow, with 2 Mo at 2.64 and 2.74 Å and 6 Te at 2.70, 2.73 (×2), 2.77, 2.89 and 2.95 Å. One Te lies 0.14 Å along the normal and 1.26 Å sideways from a site of Mo, with 3 Mo at 2.58, 2.60 and 2.73 Å. From it, that site's other neighbours are 3 Te at 3.48, 3.64 and 3.71 Å. One H lies 0.96 Å inwards and 0.64 Å sideways from a site of Te, with 2 Mo at 1.87 and 2.01 Å. A site of Te is empty, and around it Mo–Mo is 2.84 Å, against 3.54 Å in the perfect sheet. A site of Te is empty, and around it Mo–Mo is 2.84 Å, against 3.54 Å in the perfect sheet. Of the host's atoms, these have drawn together: Mo–Mo from 3.54 to 2.84 Å, Mo–Mo from 3.54 to 3.12 Å, Mo–Mo from 3.54 to 3.15 Å and Mo–Mo from 3.54 to 3.17 Å."}, {"method": "r²SCAN+rVV10, roughly, in the small cell", "above_the_lowest_eV": 0.16, "net_spin_μB": 1, "structure": "One Mo lies in the sheet's middle plane, in a hollow, with 2 Mo at 2.62 and 2.70 Å and 6 Te at 2.67, 2.71, 2.74, 2.90, 2.94 and 3.00 Å. One Te lies 0.13 Å from the sheet's middle plane, with 3 Mo at 2.59, 2.61 and 2.90 Å. One H lies 0.93 Å inwards and 0.58 Å sideways from a site of Te, with 2 Mo at 1.89 and 1.99 Å. A site of Mo is empty, and around it Te–Te is 3.68 and 3.77 Å, against 3.54 and 3.59 Å in the perfect sheet. A site of Te is empty, and around it Mo–Mo is 3.92 Å, against 3.54 Å in the perfect sheet. A site of Te is empty, and around it Mo–Mo is 3.92 Å, against 3.54 Å in the perfect sheet. Of the host's atoms, these have drawn together: Mo–Mo from 3.54 to 3.12 Å and Mo–Mo from 3.54 to 3.18 Å."}, {"method": "r²SCAN+rVV10, roughly, in the small cell", "above_the_lowest_eV": 0.27, "net_spin_μB": 1, "structure": "One H lies 0.90 Å inwards and 0.51 Å sideways from a site of Te, with 2 Mo at 1.90 and 1.93 Å. From it, that site's other neighbours are 1 Mo at 2.80 Å. A site of Te is empty, and around it Mo–Mo is 3.07, 3.22 and 3.33 Å, against 3.54 Å in the perfect sheet. The two sites are 3.54 Å apart, in one plane of atoms. Of the host's atoms, these have drawn together: Mo–Mo from 3.54 to 3.07 Å."}, {"method": "r²SCAN+rVV10, roughly, in the small cell", "above_the_lowest_eV": 0.28, "net_spin_μB": 1, "structure": "One H lies 1.02 Å inwards and 0.17 Å sideways from a site of Te, with 2 Mo at 1.97 Å. From it, that site's other neighbours are 1 Mo at 2.28 Å. A site of Te is empty, and around it Mo–Mo is 3.10, 3.29 and 3.48 Å, against 3.54 Å in the perfect sheet. The two sites are 3.54 Å apart, in one plane of atoms. Of the host's atoms, these have drawn together: Mo–Mo from 3.54 to 3.10 Å and Mo–Mo from 3.54 to 3.14 Å."}], "run_times": ["r²SCAN+rVV10 single point in our DFT code (36 atoms): 14 s on 4 vCPUs (AMD EPYC).", "r²SCAN+rVV10 rough relaxations of the search, up to eight in turn, in our DFT code, 29 runs (35 atoms): 66 to 2,508 s each on 4 vCPUs (AMD EPYC 9755).", "relaxations with a learned potential, and not DFT (35 atoms): 9 s on one shared H100.", "r²SCAN+rVV10 single point in our DFT code, 7 runs (107 to 108 atoms): 46 to 409 s each on 16 vCPUs (AMD EPYC, AMD EPYC 9755).", "r²SCAN+rVV10 relaxation in our DFT code, 22 runs (107 atoms): 265 to 2,323 s each on 16 vCPUs (AMD EPYC 9755, Intel Xeon 6975P-C).", "HSE06 single point in our DFT code (108 atoms): 408 s on 16 vCPUs (AMD EPYC).", "HSE06 relaxation in our DFT code, 22 runs (107 atoms): 20 to 59 s each on one H100.", "HSE06 search for a lower electronic state in our DFT code, 7 runs (107 atoms): 77 to 201 s each on one H100.", "r²SCAN+rVV10 search for a lower electronic state in our DFT code, 6 runs (107 atoms): 1,143 to 4,666 s each on 16 vCPUs (AMD EPYC 9755).", "screened hybrid single point in our DFT code (108 atoms): 43 s on one H200.", "screened hybrid single point with a search for a lower electronic state in our DFT code, 5 runs (107 atoms): 178 to 200 s each on one H100.", "rev-vdW-DF2 single point in our DFT code (108 atoms): 52 s on 16 vCPUs (AMD EPYC).", "rev-vdW-DF2 relaxation with a search for a lower electronic state in our DFT code, 5 runs (107 atoms): 228 to 1,030 s each on 16 vCPUs (AMD EPYC 9755).", "r²SCAN+rVV10 spin–orbit single point in our DFT code (108 atoms): 17 s on one H100.", "r²SCAN+rVV10 spin–orbit single point with a search for a lower electronic state in our DFT code, 5 runs (107 atoms): 27 to 84 s each on one H100.", "r²SCAN+rVV10 search for a lower electronic state in our DFT code, in which at least one calculation stopped for want of memory (107 atoms): 504 s on 16 vCPUs (AMD EPYC 9755).", "r²SCAN+rVV10 search for a lower electronic state in our DFT code (107 atoms): 30 s on one H100."]}